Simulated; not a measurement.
{"formula": "ZrGeTe4", "space_group": "Cmc2_1", "property": "point defect", "of": {"defect": "Se on Te's site", "site": ["Te", "4a", 0, 0.2217, 0.4233]}, "method": {"name": "HSE06 supercell at one k-point, with the atoms held where r²SCAN+rVV10 left them after a search in PBEsol, and corrected for its size", "program": "VASP 6.6.1, with our DFT code for the band gap and the permittivities, and pydefect 0.10.1 for the correction"}, "notes": ["Charges from +2 to −2 were calculated, in a supercell of 48 atoms whose images lie 10.1 Å apart. There, at one mean-value k-point, away from Γ, VASP relaxed 17 defect structures with PBEsol, and then, with r²SCAN+rVV10, the best at each charge that the defect held. A relaxation stops, often at its first step in the second functional, once it is predicted to gain under 4 meV more in the first or 8 meV in the second, and that gain is counted. One that runs out of steps may have up to 50 meV left. The size correction (after Kumagai and Oba) uses a static permittivity of 11 to 21 by axis. Of three sites it is on the one that is lowest at a charge of 0, by 0.12 and 0.15 eV in PBEsol. Its other charges were started only there, and on another site its levels may differ. Of the four sites that Te has, only three were calculated.", "An electron that might trap itself beside it wasn't sought. Only the nearest neighbours are listed, so longer bonds may be left out."], "caution": "The crystal's structure or ground state is in some doubt; see the notes after the results.", "structure": {"cell": {"a": 4.007, "b": 16.194, "c": 11.078}, "sites": [["Zr", "4a", 0, 0.1529, 0], ["Ge", "4a", 0, 0.2716, 0.1911], ["Te", "4a", 0, 0.1208, 0.7264], ["Te", "4a", 0, 0.2217, 0.4233], ["Te", "4a", 0, 0.3994, 0.6859], ["Te", "4a", 0, 0.4815, 0.4698]], "relaxed_in": "r²SCAN+rVV10", "starting_structure": "a measured one from the Crystallography Open Database"}, "values": {"host_band_gap_eV": 0.75, "stable_charges": [0], "transition_levels": []}, "ground_state": {"method": "r²SCAN+rVV10", "program": "our DFT code", "energy_above_hull_meV_per_atom": 0, "magnetic_order": "none"}, "notes_on_the_results": {"notes": ["VASP then ran HSE06 on one of the defect's structures and on the perfect cell, with the atoms held. Those are the states that were stable in r²SCAN or might become so, and the hybrid hasn't tested any other charge. The valence-band top is the perfect cell's highest level, moved by r²SCAN's step from its k-point to the true top, and the gap of 0.7 eV is HSE06's by our DFT code. These values leave out spin–orbit coupling, which narrows the ground state's gap by 0.09 eV.", "The defect is neutral at every Fermi level, with no level found in the gap. No positive state was found to be stable in the gap. No negative state was found to be stable in the gap.", "Counting from the valence-band top, the study from r²SCAN+rVV10's energies, in the same gap, has no level in the gap.", "At a charge of 0, it has 1 Ge at 2.52 Å and 2 Zr at 2.76 Å, where Te had 1 Ge at 2.70 Å and 2 Zr at 2.98 Å, and lies 0.3 Å off the site.", "The remaining notes are on the crystal's structure and ground state.", "In r²SCAN+rVV10, a gap as narrow as this crystal's is often half the real one, or less."], "on_the_method": {"known_error": "This sort of defect wasn't checked systematically, but donors' levels deeper than 0.1 eV were 0.3 eV from measured ones on average, and anion vacancies' 0.5 eV."}}, "run_times": {"this_property": ["Our DFT code, r²SCAN single point, 2 runs (12 atoms): 9 s (24 k-points) and 18 s (120 k-points) on 4 vCPUs (AMD EPYC).", "Our DFT code, r²SCAN single point with band energies (12 atoms, 81 k-points, bands at 100 k-points): 24 s on 16 vCPUs (AMD EPYC).", "Our DFT code, r²SCAN single point with band energies (12 atoms, 81 k-points, bands at 18 k-points): 30 s on 4 vCPUs (AMD EPYC).", "Our DFT code, HSE06 single point with band energies (12 atoms, 81 k-points, bands at 4 k-points): 2.9 min on 32 vCPUs (AMD EPYC).", "Our DFT code, r²SCAN single point with band energies (12 atoms, 81 k-points, bands at 4 k-points): 23 s on 4 vCPUs (AMD EPYC).", "Our DFT code, r²SCAN DFPT Γ-point phonons, permittivity and Born charges with their ground state (12 atoms, 120 k-points, further k-points of its own for the field's response): 3.2 min on 16 vCPUs (AMD EPYC).", "pydefect, finite-size charge corrections, 12 runs: 2 s each on 4 vCPUs (AMD EPYC), summing to 24 s.", "Its runs, timed or not, include those on the perfect crystal, and the semilocal search for the defect's structures."]}}